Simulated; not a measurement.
{"formula": "BaPtAs", "space_group": "P2_13", "property": "electron–phonon coupling and superconductivity", "method": {"name": "An attempt at harmonic phonons and their coupling to the electrons by linear response in r²SCAN, without spin–orbit coupling, and then at the isotropic Eliashberg equations, with an assumed μ* of 0.13, the conventional value (arXiv:cond-mat/9604124), which we take at the phonons' root mean square energy", "program": "dft"}, "notes": ["With an eighth of the points on the mesh for the Fermi surface, λ comes out within 1%. The full mesh's density of states is within 3% of the converged one. The phonons' own mesh wasn't refined. At q = (0.5, 0, 0) and q = (0.5, 0.5, 0.5) in the reciprocal axes of the cell that is given, where a distortion would double the primitive cell, the phonons are merely interpolated, so an instability there could be missed.", "Spin–orbit coupling is left out, which may matter with Pt.", "The second relaxation and the linear response have no dispersion forces."], "caution": "Some of these results are doubtful; see the notes after them.", "structure": {"cell": {"a": 6.728}, "sites": [["Ba", "4a", 0.1132, 0.1132, 0.1132], ["Pt", "4a", 0.4034, 0.4034, 0.4034], ["As", "4a", 0.8287, 0.8287, 0.8287]], "relaxed_in": "r²SCAN+rVV10", "starting_structure": "a calculated one from the Materials Project"}, "values": {"electron_phonon_coupling_lambda": null, "superconducting_temperature_K": null}, "ground_state": {"method": "r²SCAN+rVV10", "program": "dft", "energy_above_hull_meV_per_atom": 0, "magnetic_order": "none"}, "notes_on_the_results": {"notes": ["No value is given. It is a semimetal or a poor metal, with a plasma energy of 1.5 eV in r²SCAN, whose few carriers depend too much on the functional and the mesh.", "The run's numbers follow all the same. They may be far off.", "The DFT code relaxed the crystal again in r²SCAN, where its volume is 1.6% larger. Linear response gave its harmonic phonons and their coupling to the electrons, on a mesh that stands for a supercell 12 Å wide. The electrons' smearing of 0.4 eV, with which the phonons were calculated, can hide a weak charge-density wave. For the sums over the Fermi surface, the phonons and their coupling were interpolated onto a much denser mesh.", "Coupling: λ = 0.28, with 0.24 states per eV per atom at r²SCAN's Fermi level. The density of states is averaged over much less than 0.1 eV, and a mean over that range differs from it. The phonons that couple have a logarithmic mean of 10.7 meV and a root mean square of 13.5 meV, so λ⟨ω²⟩ = 51 meV². That product goes inversely as the mass of the atoms that move, so it weighs light atoms most, and compares the strength of scattering only between crystals of like masses. The highest phonon is 28.6 meV.", "Phonons under 10.5 meV give half of λ. By wavevector, the 40% of the zone that couples most strongly gives half. The three lowest of the 36 branches give 13%. By the atoms that move, Ba gives 0.09, Pt gives 0.09 and As gives 0.09.", "Transition: the isotropic Eliashberg equations give none down to 0.1 K with an assumed repulsion of μ* = 0.13, or even 0.10.", "The coupling makes the electrons 1 + λ = 1.28 times as heavy, and with that their heat capacity over the temperature is γ = 2.13 mJ/(mol K²) per formula unit. The bands alone give a plasma energy of E = 1.5 eV and a Fermi speed of v = 0.30 × 10⁶ m/s, in the mean over directions. With no isotropic transition, no gap, penetration depth or coherence length is given.", "The remaining notes are on the crystal's structure and ground state.", "Only estimates put some other structures of this formula higher, so one may still be lower. They rest partly on a stored DFT result in the DFT code's r²SCAN, shifted by a fit to the scale of the DFT code's r²SCAN+rVV10, and partly on a structure that a learned potential relaxed, and DFT didn't."], "on_the_method": {"known_error": "In our tests on 39 superconductors it gave 0.3 to 5.5 times the measured transition temperature, and typically 1.3 times, on 20 its λ was typically 1.5 times the value inferred from experiment, and a few metals that hardly superconduct, or don't, got transitions of up to 12 K. Those runs had passed the checks that this one failed."}}, "run_times": {"this_property": ["r²SCAN single point, 2 runs (12 atoms): 11 s (32 k-points) and 57 s (432 k-points) on 4 vCPUs (Intel Xeon).", "r²SCAN relaxation (12 atoms, 128 k-points, 4 steps): 14 s on 16 vCPUs (Intel Xeon).", "r²SCAN DFPT electron–phonon coupling with its ground state, Boltzmann resistivity and Eliashberg equations (12 atoms, 108 k-points, 4-point q-mesh, 2,048-point fine k- and q-mesh): 67 min on 60 vCPUs (Intel Xeon).", "Together these used 67 vCPU-hours."]}}